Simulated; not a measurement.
{"step": "CH3CH2CHC* → CH3CHCHC* + H*", "face": "θ-CuAl₂(001)", "about": "Part of a network of reactions for the thermal atomic layer deposition of CuAl2 on itself. The slab was cut from the crystal at rev-vdW-DF2's lattice (a = 6.044, c = 4.870 Å), and is 7.1 Å thick, with its lowest 55% of atoms held and Al outermost. In rev-vdW-DF2 it had the lowest surface energy of 29 endings of 9 low-index faces that aren't polar, each in its smallest cell, at chemical potentials midway between those of the film's equilibria with its two neighbouring solids. In rev-vdW-DF2's tests of this slab with Cl, CO and an adatom, a finer k-mesh than the energies' moved an energy of adsorption by up to 0.07 eV (5.8%), a wider cell (where the site was the same) by 0.02 eV (1.8%), and more held layers by 0.10 eV (8.0%), where the percentages are of those energies' mean size. The film is taken to be this form of the crystal, though it may grow in another, or be amorphous.", "method": "Plane-wave PAW DFT in our DFT code. rev-vdW-DF2 made the structures and vibrations, from starts that learned potentials proposed, and r²SCAN+rVV10, optB88-vdW and RPBE are single points on those structures. optB88-vdW is close kin to rev-vdW-DF2, so their agreement shows little, and RPBE has no dispersion, so it binds large fragments too weakly. A star marks what is adsorbed. Each fragment is alone in its cell on a clean face, where a film that grows is crowded and rough. Energies are electronic, with no zero-point energy unless they say so. The slab is Al64Cu24, with its lowest 48 atoms held, in a cell of 1.46 nm² by 25 Å, with a dipole correction. Its k-mesh is 3×3 for structures and 3×3 for energies, which are extrapolated from a Gaussian smearing of 0.2 eV. Each energy had a search for lower electronic states. rev-vdW-DF2's also tested for a magnet, and the other methods have spin only where it found one. Wavenumbers are with the slab held still, so by the reduced mass the stretch of a bond to one of its atoms is too low, by up to about half where that atom is much the lighter. Reactants and products are each at their lowest found, and apart, from runs that aren't among those timed here. Atoms count as bonded within 1.22 times the sum of their covalent radii plus 0.1 Å, and hollows of different stacking aren't told apart.", "search": "The learned potential PET-MAD began 18 scans and 40 guesses with the bonds half made, and refined the lowest, which it also tried at 24 other places. Another learned potential climbed from 32 copies of the lowest tops. DFT tried 2 of the lowest paths, and a lower one may exist. Moves between sites and conformers are taken to be faster than the step. One calculator jumped between all these structures, which is the likely cause of any warning on its trajectory's energy.", "known_errors": ["Against 15 barriers of small molecules on Ru, Rh, Ir and NiAl, derived from measurements (three are those of functionals that match molecular beams, one of them RPBE), the mean absolute error was 0.41 eV (46% of the mean size) in rev-vdW-DF2, 0.50 (55%) in r²SCAN+rVV10, 0.35 (39%) in optB88-vdW and 0.16 (18%) in RPBE. On average rev-vdW-DF2 put the 7 from the gas 0.56 eV (77%) too low, the 5 splittings on the surface 0.29 eV (31%) too low and the 3 recombinations 0.28 eV (22%) too high. In rev-vdW-DF2, 29 differences between them of over 0.2 eV (0.87 on average) were 58% off, and 86% had the right sign. So rev-vdW-DF2 missed our pass mark (0.2 eV and 25%, with differences under 50% off and 85% right in sign). RPBE met it. Trends between faces are barely tested. No measured case had a halogen, a precursor or a large ligand, or was on Mo or a silicide.", "A random 162 steps were searched again on PET-MAD alone, about three times as hard and from another seed. In rev-vdW-DF2 its top was over 0.1 eV lower (about 14% of a typical barrier) in 24, and that much higher in 11. Only 10 of the lower ones were converged saddles that lead to the products, and those were at most 0.5 eV lower.", "As a test of the program alone, VASP made r²SCAN+rVV10 single points on the same structures for 1099 steps of smaller fragments without spin. Its barriers differed from our DFT code's by a mean 0.004 eV (0.6% of their mean size), and by at most 0.03."], "outcome": "The top is a saddle that was converged on DFT's forces, with a negative curvature along its mode. DFT relaxations from its two sides gave the structures before and after it. Those could stop at 0.05 eV/Å, so either may be a shelf and no true minimum.", "top_above_the_reactants_eV": {"rev-vdW-DF2": 0.91, "r²SCAN+rVV10": 1.09, "optB88-vdW": 0.89, "RPBE": 0.9, "range": "0.20 eV, 21% of their mean size (0.20 eV without RPBE)"}, "reaction_energy_eV": {"rev-vdW-DF2": 0.21, "r²SCAN+rVV10": 0.36, "optB88-vdW": 0.13, "RPBE": 0.31, "range": "0.23 eV, 91% of their mean size (0.23 eV without RPBE)", "signs": "agree"}, "rates": {"about": "By transition-state theory, at kT/h over the highest in free energy of the top and the two sides, with no tunnelling, diffusion or count of equivalent paths. Where two fragments meet, a constant is per site, and is to be multiplied by both coverages. The adsorbate's atoms vibrate harmonically on a rigid slab, with imaginary modes and those under 50 cm⁻¹ raised to that, which understates the entropy of what is loosely bound.", "°C": [200, 300, 400], "forward": {"rev-vdW-DF2_zero_point_change_to_the_top_eV": -0.18, "rev-vdW-DF2_prefactor_over_the_top_at_300_°C_per_s": "3.4e+12", "log10_rate_constant_per_s": {"rev-vdW-DF2": [4.6, 6.1, 7.1], "r²SCAN+rVV10": [2.8, 4.5, 5.8], "optB88-vdW": [5.0, 6.3, 7.3], "RPBE": [4.8, 6.2, 7.2], "range": [2.2, 1.8, 1.5], "range_without_RPBE": [2.2, 1.8, 1.5]}}, "backward": {"rev-vdW-DF2_zero_point_change_to_the_top_eV": -0.02, "rev-vdW-DF2_prefactor_over_the_top_at_300_°C_per_s": "1.2e+13", "log10_rate_constant_per_s": {"rev-vdW-DF2": [5.8, 7.1, 8.0], "r²SCAN+rVV10": [5.5, 6.8, 7.8], "optB88-vdW": [5.2, 6.6, 7.6], "RPBE": [7.1, 8.1, 8.9], "range": [1.9, 1.5, 1.3], "range_without_RPBE": [0.6, 0.5, 0.4]}}}, "in_rev-vdW-DF2": {"apart": {"CH3CH2CHC*": "C to 3 Al; C to 1 Al", "CH3CHCHC*": "C to 3 Al; C to 1 Al (×2)", "H*": "H to 1 Al"}, "along_the_path": {"before": {"eV_against_the_top_on_the_structures_mesh": -0.82, "parting_C4–H6_Å": 1.11, "bonded": "C to 3 Al; C to 1 Al"}, "top": {"eV_against_the_top_on_the_structures_mesh": 0.0, "parting_C4–H6_Å": 1.64, "bonded": "C to 3 Al; H to 1 Al"}, "after": {"eV_against_the_top_on_the_structures_mesh": -0.44, "parting_C4–H6_Å": 3.04, "bonded": "C to 3 Al; H to 1 Al"}}, "at_the_top": {"bonds_to_the_slab_Å": {"C1–Al(s)": [2.0, 2.02, 2.07], "H6–Al(s)": [1.74]}, "own_bonds_Å": {"C1–C2": 1.43, "C2–C4": 1.4, "C4–C7": 1.5}, "bader_charge_e": -2.31, "bader_charges_e": {"C1": -1.84, "C2": -0.03, "C4": -0.03, "C7": 0.04}, "work_function_eV": {"clean": 4.06, "with_it": 3.94}, "largest_move_of_a_slab_atom_Å": 0.61, "wavenumbers_cm-1": "783i 39 128 148 210 219 288 314 424 475 629 716 802 837 920 995 1089 1142 1163 1251 1279 1359 1425 1433 1485 2930 2952 2982 2990 3016", "structure_Å": "C1 0.00 0.00 1.31; C2 0.69 0.11 2.55; H3 1.07 -0.80 3.05; C4 1.12 1.34 3.08; H5 0.50 2.21 2.85; H6 2.10 1.85 1.87; C7 1.94 1.44 4.33; H8 2.63 2.30 4.28; H9 2.54 0.53 4.50; H10 1.30 1.60 5.22; Al(s) 1.47 -0.52 -0.05; Al(s) -1.19 -1.35 0.39; Al(s) -0.59 1.53 0.17; Al(s) 2.58 2.38 0.29"}}, "run_times": ["a search for a fragment's poses with the learned potential PET-MAD (98 atoms): 385 s on 16 vCPUs (AMD EPYC).", "a search for a step's saddles with the learned potential PET-MAD (98 atoms): 1,248 s on 16 vCPUs (AMD EPYC).", "rev-vdW-DF2 search for a saddle and its ends in our DFT code, with the learned potential PET-MAD choosing the steps (98 atoms): 1,300 s on 16 vCPUs (AMD EPYC).", "rev-vdW-DF2 relaxation of a slab in our DFT code (88 atoms): 45 s on 16 vCPUs (AMD EPYC).", "rev-vdW-DF2 single point on a slab in our DFT code, with a search for lower electronic states, 3 runs (88 to 98 atoms): 29 to 318 s each on 16 vCPUs (AMD EPYC).", "r²SCAN+rVV10 single point on a slab in our DFT code, with a search for lower electronic states, 2 runs (88 to 98 atoms): 112 to 213 s each on 16 vCPUs (AMD EPYC).", "optB88-vdW single point on a slab in our DFT code, with a search for lower electronic states, 2 runs (88 to 98 atoms): 32 to 58 s each on 16 vCPUs (AMD EPYC).", "RPBE single point on a slab in our DFT code, with a search for lower electronic states, 2 runs (88 to 98 atoms): 34 to 50 s each on 16 vCPUs (AMD EPYC).", "searches for saddles and their ends with a learned potential, and not DFT (98 atoms): 18 s on one shared H100.", "rev-vdW-DF2 force constants of an adsorbate by finite differences in our DFT code, 2 runs (98 atoms): 835 to 899 s each on 16 vCPUs (AMD EPYC)."]}